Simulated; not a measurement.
{"property": "adsorption energy", "adsorbate": "NO", "adsorbate_name": "nitric oxide", "adsorbate_formula": "NO", "surface": "bare θ-TaN(0001), ending in Ta", "series": ["Adsorption of light diatomic gases on bare θ-TaN(0001), ending in Ta, changing the molecule"], "definition": "The energy of the slab with one adsorbate, less those of the relaxed clean slab and the free adsorbate, so that a negative one means binding. It has no zero-point, thermal or spin–orbit term.", "method": "Plane-wave PAW DFT, with a dipole correction and Gaussian smearing of 0.2 eV, extrapolated to none. r²SCAN+rVV10 relaxed the slabs at a cutoff of 570 eV with a shifted 2×2 mesh, and their energies are single points with a shifted 3×3 mesh. rev-vdW-DF2, vdW-DF2 and RPBE each relaxed the lowest structure and its references again, with no search of its own (so a looser form may be lower in it) and with the slab scaled to its own lattice, at 510 eV (570 for vdW-DF2). The free adsorbate is in a box, at Γ with 0.01 eV of smearing. The DFT code's cutoffs are the middle of a smooth edge, and its single points have its search for lower electronic states. Its runs with the adsorbate are spin-polarised, with a free moment.", "slab": "The slab was cut from the bulk crystal, with 7 atomic layers, and Ta outermost on both sides. The lowest 3 are held at the bulk's places. Its cell has 48 Ta and 36 N, and one adsorbate on one side, which is 1.12 per nm².", "search": "The learned potential PET-MAD with D3 and another learned potential proposed poses from 208 starts and 24 further moves. DFT took a few steps in 10 trials, and went on to relax 4. The search was for the whole molecule, and didn't look for its reactions, whose products may lie much lower. Starts were put in contact, so a barrier may lie between the gas and a structure here.", "known_errors": "Against 5 measured energies of small molecules on RuO₂, IrO₂ and TiN, r²SCAN+rVV10 failed our check. It missed them by 0.47 eV on average (41% of their mean), mostly binding too strongly. The other methods' errors in the energies were 31% in rev-vdW-DF2, 17% in vdW-DF2 and 36% in RPBE. Against the RPA on its own structures, on Cu, Ru, Mo and TiN, r²SCAN+rVV10 bound molecules more strongly by 0.42 eV on average (44%, in 38 cases), and atoms and radicals by 0.45 eV (12%, in 17). rev-vdW-DF2 did so by 21% and 13%. In 70 random cases, two searches that were at least as thorough as this one differed by over 0.05 eV in five (by up to 1.2 eV, or about 50%), and in a sixth only one of them found a minimum with the molecule whole. So a lower structure is missed in a few per cent or more. In 25 cases, 1.3 to 2 times the area moved the energy by 0.02 eV on average (1%), and 0.19 at most. On ten metallic faces two more held layers moved CO's and O's energies by 0.06 eV on average (2%), and by 0.13 at most.", "notes": ["θ-TaN has the structure of WC, and isn't the usual hexagonal phase, ε. Barrier films are mostly cubic or amorphous.", "The energies here count from a higher, metastable form."], "adsorption_energy_eV": {"r²SCAN+rVV10": -4.97, "rev-vdW-DF2": -4.7, "vdW-DF2": null, "RPBE": -3.9}, "why_null": {"vdW-DF2": "It didn't keep this form in that functional. It is split into N (bonded to the surface's Ta) and O (bonded to the surface's Ta). Within the adsorbate 1 N–O bond opened."}, "agreement": "The 3 functionals agree on the sign. They span 1.07 eV, or 22% of r²SCAN+rVV10's value.", "lower_product_from_another_start": {"about": "So in r²SCAN+rVV10 the whole adsorbate is at best metastable. The barrier to this wasn't calculated and may be high, and other products may lie lower.", "binding": "It is split into N (bonded to the surface's Ta) and O (bonded to the surface's Ta). Within the adsorbate 1 N–O bond opened.", "energy_from_the_same_zero_eV": {"r²SCAN+rVV10": -9.64, "rev-vdW-DF2": -9.14, "vdW-DF2": -8.76, "RPBE": -8.19}}, "log10_of_the_desorption_rate_per_s": {"about": "Only an estimate, which takes the binding energy for the barrier. Its prefactor of 1e15 per second is assumed, and could be off by two or three powers of ten. Each 0.1 eV of error in the energy is about another, and r²SCAN+rVV10 mostly binds too strongly, so the true rate is probably higher, and may lie outside the range. A reaction may come first.", "150 °C": {"r²SCAN+rVV10": -44, "range_over_the_functionals": [-44, -31]}, "300 °C": {"r²SCAN+rVV10": -29, "range_over_the_functionals": [-29, -19]}}, "in_r²SCAN+rVV10": {"geometry": {"about": "A bond here is a distance within 0.4 Å of the sum of two covalent radii, or 0.3 Å with H.", "binding": "Its N is bonded to 3 Ta of the surface; its O is bonded to 3 Ta of the surface.", "bonds_to_the_surface": {"adsorbate N to surface Ta (which had 3 N among its neighbours)": {"ang": [1.99, 2.22, 2.22], "bond_index_ICOBI": [0.84, 0.41, 0.41]}, "adsorbate O to surface Ta (which had 3 N among its neighbours)": {"ang": [2.21, 2.22, 2.68], "bond_index_ICOBI": [0.35, 0.35, 0.13]}}, "height_of_its_lowest_N_over_the_outermost_Ta_ang": 1.31, "its_most_changed_bonds_free_and_adsorbed_ang": {"N–O": [[1.146, 1.402]]}, "largest_move_in_the_slab_but_for_H_ang": {"Ta": 0.04}, "shortest_distance_to_its_periodic_images_ang": 8.79}, "parts_of_the_energy_eV": {"straining_the_slab": 0.08, "straining_the_adsorbate": 1.94, "joining_the_two_in_those_shapes": -7.0}, "rVV10's_term_within_the_whole_eV": -0.21, "bader_charges_e": {"net_on_the_adsorbate's_atoms": -1.57, "at_its_closest_bonds_before_and_after": {"adsorbate N": [0.45, -0.82], "adsorbate O": [-0.45, -0.75], "surface Ta (which had 3 N among its neighbours)": [0.79, 1.17]}}, "dipole_of_the_free_adsorbate_debye": 0.18, "work_function_clean_and_covered_eV": [5.23, 5.17], "d_band_centre_of_the_clean_site_from_the_fermi_level_eV": {"Ta": 1.42}, "moments_muB": {"free_adsorbate": 1.0, "clean_slab": 0.0, "slab_with_the_adsorbate": 1.3, "of_which_on_the_adsorbate_by_hirshfeld": 0.0, "largest_on_an_atom_of_the_slab": {"Ta": 0.11}}, "vibrations": {"about": "Harmonic and unscaled. The slab is fixed. Modes against the surface are rough, and those under 100 cm⁻¹ aren't listed.", "free_per_cm": [1957], "adsorbed_per_cm": [993, 489, 360, 325, 200, 182], "change_of_zero_point_energy_on_adsorption_eV": 0.04}, "other_relaxed_structures": [{"binding": "Its N is bonded to 3 Ta of the surface; its O is bonded to 3 Ta of the surface.", "closest_bonds": ["adsorbate N to surface Ta (which had 3 N among its neighbours), 2.00 Å", "adsorbate O to surface Ta (which had 3 N among its neighbours), 2.16 Å"], "moment_muB": 2.29, "energy_from_the_same_zero_eV": -4.87}, {"binding": "Its O is bonded to 1 Ta of the surface; its N is bonded to 3 Ta of the surface.", "closest_bonds": ["adsorbate O to surface Ta (which had 3 N among its neighbours), 1.97 Å", "adsorbate N to surface Ta (which had 3 N among its neighbours), 2.06 Å"], "energy_from_the_same_zero_eV": -4.74}], "structure": {"about": "In Å, from the slab's nearest atom, with z along the outward normal.", "cell_ang": [[10.15, 0.0, 0.0], [-5.075, 8.79, 0.0], [0.0, 0.0, 26.0]], "adsorbate": ["N 0.77 -1.32 1.28", "O 1.44 -2.51 1.59"], "nearest_atoms_of_the_slab": ["Ta 0.00 0.00 0.00", "Ta -0.01 -2.95 -0.02", "Ta 2.56 -1.46 -0.02", "Ta 2.52 -4.36 -0.03", "N 0.84 -1.45 -1.50", "Ta 2.53 1.48 -0.05", "Ta -2.55 -1.44 -0.06", "N 0.83 -4.39 -1.51", "N 3.39 -2.92 -1.51", "N 0.83 1.48 -1.50"]}}, "as_the_other_functionals_relaxed_it": {"rev-vdW-DF2": {"lattice_longer_by_percent": 0.3, "bond_from_its_N_to_Ta_ang": 2.0}, "RPBE": {"lattice_longer_by_percent": 1.2, "binding": "Its N is bonded to 3 Ta of the surface; its O is bonded to 2 Ta of the surface.", "bond_from_its_N_to_Ta_ang": 2.0}}, "orbital_levels_from_the_vacuum_eV": {"about": "An empty level within 1.2 eV of the vacuum is left out.", "r²SCAN+rVV10": {"free_adsorbate": {"highest_filled": -4.91, "lowest_empty": -3.91}}}, "runs_below": "They are those on the slab with its adsorbate, and any that ran out of memory. The references' had like inputs, and are left out with their warnings. The first steps were stopped after six on purpose, which the DFT code can call a failure.", "run_times": ["relaxations with a learned potential, and not DFT (86 atoms): 13 s on one shared H100.", "search for poses with the learned potential PET-MAD-S 1.6.0 and D3 (86 atoms): 562 s on 16 vCPUs (AMD EPYC).", "r²SCAN+rVV10 first steps from several poses in the DFT code, 3 runs (86 atoms): 5,840 to 6,031 s each on 8 vCPUs (AMD EPYC, Intel Xeon).", "r²SCAN+rVV10 relaxation (86 atoms): 1,388 s on 8 vCPUs (Intel Xeon).", "run in the DFT code that needed more memory, 2 runs: 405 to 2,552 s each on 8 vCPUs (AMD EPYC, Intel Xeon).", "r²SCAN+rVV10 forces at displaced structures, for vibrations, in the DFT code (86 atoms): 1,889 s on 16 vCPUs (AMD EPYC).", "r²SCAN+rVV10 single point, 4 runs (86 atoms): 2,335 to 7,184 s each on 16 vCPUs (AMD EPYC, Intel Xeon).", "rev-vdW-DF2 relaxation, 2 runs (86 atoms): 384 to 562 s each on 8 vCPUs (Intel Xeon).", "rev-vdW-DF2 single point, 2 runs (86 atoms): 260 to 272 s each on 8 vCPUs (Intel Xeon).", "vdW-DF2 relaxation, 2 runs (86 atoms): 381 to 1,419 s each on 8 vCPUs (AMD EPYC, Intel Xeon).", "vdW-DF2 single point, 2 runs (86 atoms): 429 to 555 s each on 8 vCPUs (Intel Xeon).", "RPBE relaxation, 2 runs (86 atoms): 316 to 453 s each on 8 vCPUs (AMD EPYC, Intel Xeon).", "RPBE single point, 2 runs (86 atoms): 195 to 205 s each on 8 vCPUs (Intel Xeon)."]}